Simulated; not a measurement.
{"formula": "Y4O4Se3", "space_group": "Amm2", "property": "refractive index and optical absorption", "method": {"name": "r²SCAN by independent particles, moved to HSE06's gap, without excitons, local fields, phonons or spin–orbit coupling", "program": "dft", "known_error": "In our tests on 54 crystals with direct gaps over 1.2 eV, it missed the refractive index measured below the gap by 3% on average, while Abbe numbers were about a quarter too high, and absorption near the edge was often only half the measured."}, "notes": ["Local fields, which are strong in a molecule or a molecular ion, would lower the index most along its bonds, and can halve the birefringence.", "The onsets share the error of HSE06's gap. In our tests on 150 semiconductors to which it gave 1 to 4 eV, HSE06 missed the measured gap by 0.3 eV on average, and was up to about 1 eV too narrow in ionic ones.", "Coordinates of k are in the reciprocal axes of the conventional cell.", "The remaining notes are on the crystal's structure and ground state.", "The gap in r²SCAN is typically 20 to 30% too narrow, by our tests."], "values": {"refractive_index_at_long_wavelengths": 2.71, "electronic_permittivity": 7.32, "refractive_index_at_589_nm": 3.42, "refractive_index_at_589_nm_by_polarisation": {"along a": 4.92, "along b": 2.39, "along c": 2.27}, "birefringence_at_long_wavelengths": 1.237, "birefringence_at_589_nm": 2.647, "abbe_number": null, "onset_of_direct_absorption_at_1_per_μm_eV": 2.3, "onset_above_band_gap_eV": 0.29, "onset_of_direct_absorption_at_10_per_μm_eV": 2.39, "direct_absorption_at_589_nm_per_μm": 0, "efficiency_of_an_ideal_solar_cell_0.5_μm_thick_by_direct_absorption_percent": 14.2}, "structure": {"cell": {"a": 8.306, "b": 3.843, "c": 12.414}, "sites": [["Y", "2a", 0, 0, 0], ["Y", "2b", 0.5, 0, 0.016], ["Y", "4c", 0.2378, 0, 0.676], ["O", "2a", 0, 0, 0.5861], ["O", "2b", 0.5, 0, 0.6126], ["O", "4c", 0.2451, 0, 0.0816], ["Se", "2a", 0, 0, 0.3105], ["Se", "4c", 0.3521, 0, 0.3504]], "relaxed_in": "r²SCAN", "starting_structure": "a calculated one from the Alexandria database"}, "ground_state": {"method": "r²SCAN", "program": "dft", "energy_above_hull_meV_per_atom": 1, "magnetic_order": "none"}, "notes_on_the_results": {"notes": ["Every transition is moved up by 0.49 eV, which makes the least direct gap 2.01 eV, as in HSE06. That is also its band gap.", "The transition across r²SCAN's least direct gap, at the zone-boundary point k = (0.5, 0, 0), is forbidden or nearly so: its Kane energy 2|p|²/m is under 0.01 eV. The first transition at that point whose mean Kane energy is 1 eV or more lies 0.33 eV higher.", "Some polarisation reaches 1 per μm at 2.29 eV, and at 3.70 eV all of them do, a spread of 1.41 eV. By axis, it is first reached at 2.29 eV along a, 3.40 eV along b and 3.70 eV along c.", "Up to 9 eV, the mean ε₂, smoothed, has peaks of 18 at 2.6 eV and 7.9 at 7.3 eV.", "The mean index rises by 1.5841 from 656 to 486 nm, for an Abbe number of 1.5, which doesn't count, since the crystal absorbs at or near those wavelengths.", "Sunlight (AM1.5G) offers 14.4 mA/cm² above the band gap of 2.01 eV, of which a film 500 nm thick on a mirror, with no reflection at its front, absorbs 9.1. With only the radiative loss of a perfect absorber with that gap, a film's efficiency would be 14.2%."]}, "run_times": {"this_property": ["HSE06 single point with band energies (11 atoms, 48 k-points, bands at 4 k-points): 26 s on 16 vCPUs (AMD EPYC).", "r²SCAN single point with independent-particle optics, 2 runs (11 atoms, 96 k-points): 33 s (1 k-point for the optics, 38 empty bands) and 5.2 min (60 empty bands) on 4 vCPUs (AMD EPYC).", "Together these used 30 vCPU-minutes."]}}